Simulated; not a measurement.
{"formula": "Mo4MnSi3", "space_group": "I4/mcm", "property": "relaxed structure and formation energy", "method": {"name": "r²SCAN", "program": "dft", "known_error": "On magnetic metals in our tests, it missed measured formation enthalpies by 0.08 eV per atom and volumes by 2% on average. Its competing phases and elements may have used any of our builds. Put on one zero, their energies agreed within 0.13 meV per atom in nine of ten, but about one magnetic run in fifty ended in another state."}, "notes": ["A learned potential took the relaxation's first steps, and DFT finished it. No distortion of lower symmetry was looked for, except any that an order of spins or orbitals brings, so the crystal may be unstable against one.", "The hull is built from a list of measured and predicted phases of these elements, in the same method. Most of those were relaxed by a learned potential and then loosely by DFT, which in a few left the potential's cell as it was.", "In our tests the cohesive energies of 22 transition metals missed by 0.4 eV per atom on average, and a compound carries its elements' errors in proportion.", "The states at the Fermi level are averaged over about 0.1 eV.", "A label such as Si1 counts that element's sites, in the structure's order.", "The formation energy is relative to bcc Mo, antiferromagnetic δ-Mn (lower in r²SCAN than its usual form) and diamond Si.", "Our list of phases has no other structure of this formula, so none was compared.", "r²SCAN can give a metal moments that are too large, or that the real one lacks, and can choose the wrong order."], "values": {"formation_energy_eV_per_atom": -0.41, "energy_above_hull_meV_per_atom": 0, "cohesive_energy_eV_per_atom": 5.38, "band_gap_eV": 0.0, "states_at_fermi_level_per_eV_per_atom": 0.42, "unenhanced_sommerfeld_coefficient_mJ_per_K2_per_mol_of_atoms": 0.99, "density_g_per_cm3": 7.86, "volume_Å3_per_atom": 13.8, "magnetic_order": "antiferromagnetic", "kind_of_order_is_decided_in_this_method": true, "net_moment_μB_per_formula_unit": 0.0, "dimensions_of_bonding": 3, "is_polar": false, "nearest_neighbours_Å": {"Mn–Mn": 2.41, "Si–Si": 2.41, "Mn–Si": 2.47, "Mo–Si": 2.54}, "neighbours": {"Mo": "6 Si at 2.54 to 2.76 Å, 7 Mo at 2.64 to 3.23 Å and 2 Mn at 2.99 Å", "Mn": "2 Mn at 2.41 Å, 4 Si at 2.47 Å and 8 Mo at 2.99 Å", "Si1": "2 Si at 2.41 Å and 8 Mo at 2.58 Å", "Si2": "2 Mn at 2.47 Å and 8 Mo (2 at 2.54, 2 at 2.57 and 4 at 2.76 Å)"}, "lowest_mixture_of_other_formulas": [{"formula": "Mo5Si3", "space_group": "I4/mcm", "share_of_atoms": 0.6, "formation_energy_eV_per_atom": -0.399, "structure_is_from": "the Materials Project"}, {"formula": "Mo5Mn5Si6", "space_group": "Amm2", "share_of_atoms": 0.4, "formation_energy_eV_per_atom": -0.395, "structure_is_by_analogy": true}], "energy_above_that_mixture_meV_per_atom": -12}, "structure": {"cell": {"a": 9.564, "c": 4.829}, "sites": [["Mo", "16k", 0.0795, 0.2253, 0], ["Mn", "4b", 0, 0.5, 0.25], ["Si", "4a", 0, 0, 0.25], ["Si", "8h", 0.1596, 0.6596, 0]], "relaxed_in": "r²SCAN", "before_relaxation": {"source": "a guess, made by putting other elements into another crystal's structure, and relaxing or resizing it with learned potentials", "space_group": "I4/mcm", "cell": {"a": 9.564, "c": 4.848}, "sites": [["Mo", "16k", 0.0804, 0.2253, 0], ["Mn", "4b", 0, 0.5, 0.25], ["Si", "4a", 0, 0, 0.25], ["Si", "8h", 0.1596, 0.6596, 0]]}}, "notes_on_the_results": {"notes": ["The relaxed crystal is itself among the listed phases, one built by analogy with a form of VMo₄Si₃."]}, "run_times": {"relaxation_and_ground_state": ["The learned potential PET-OMat, first guess at the structure, which DFT may not use (16 atoms): 10 s on 4 vCPUs (AMD EPYC).", "r²SCAN single point, 4 runs (16 atoms): from 12 s (45 k-points, spin-polarised) to 31 s (192 k-points, spin-polarised, light settings) on 4 vCPUs (AMD EPYC), summing to 77 s.", "r²SCAN single point, 8 runs (spin-polarised): from 9 s (16 atoms, 500 k-points) to 39 s (32 atoms, 216 k-points) on 16 vCPUs (AMD EPYC), summing to 2.9 min.", "r²SCAN relaxation, 2 runs (spin-polarised): 16 s (16 atoms, 160 k-points, 7 steps) and 26 s (32 atoms, 80 k-points, 5 steps) on 16 vCPUs (AMD EPYC).", "r²SCAN single point with band energies (32 atoms, 216 k-points, bands at 118 k-points, spin-polarised): 1.7 min on 16 vCPUs (AMD EPYC).", "Together these used 91 vCPU-minutes."]}}